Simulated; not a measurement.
{"formula": "Y3Ga", "space_group": "Immm", "property": "Bader charges", "method": {"name": "r²SCAN, with Bader's analysis of the density", "program": "our DFT code", "known_error": "In our tests on over 100 crystals, our DFT code's and VASP's mean charges of an element differed by 0.01 e in the median, and by about 0.3 e at most, in perchlorates, where our DFT code's match a calculation with all the electrons."}, "notes": ["A Bader charge is not an oxidation state: in a salt it's usually smaller, and in an alloy it also counts how the atoms share the space.", "Our own script averages the atoms' charges, and gives any maximum of the density on a bond between two like atoms of a non-metal or metalloid to those atoms.", "Electrons between the atoms, as in an electride, count as an atom's unless the density has a maximum there."], "caution": "Some of these results are doubtful; see the notes after them.", "values": {"mean_charges_e": {"Y": null, "Ga": -2.17}, "mean_basin_volumes_Å3": {"Y": 23.1, "Ga": 36.8}, "electrons_outside_the_atoms_per_formula_unit": null}, "structure": {"cell": {"a": 3.75, "b": 5.214, "c": 11.399}, "sites": [["Y", "2a", 0, 0, 0], ["Y", "4j", 0.5, 0, 0.2911], ["Ga", "2c", 0.5, 0.5, 0]], "relaxed_in": "r²SCAN", "starting_structure": "a calculated one from the Alexandria database"}, "ground_state": {"method": "r²SCAN", "program": "our DFT code", "energy_above_hull_meV_per_atom": 77, "magnetic_order": "none"}, "notes_on_the_results": {"notes": ["The density has maxima away from the nuclei, whose 0.58 electrons per formula unit belong to no atom.", "Some are so faint that a small change of the density could remove them. Y has +0.92 e with them and about +0.72 without, so its charge is not settled.", "The basins leave out 5% of the cell, where the density is under 0.001 electrons per bohr³ or belongs to no atom."]}, "run_times": {"this_property": ["Our DFT code, r²SCAN single point with Bader charges (4 atoms, 1,944 k-points): 27 s on 4 vCPUs (AMD EPYC)."]}}